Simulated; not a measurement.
{"formula": "HfTaC", "space_group": "P3m1", "property": "optical response and colour of a metal", "method": {"name": "r²SCAN", "program": "dft", "known_error": "In our tests on 21 metals, its reflectance near 633 nm missed the measured one by 4 percentage points in the median, but by 19 to 28 in copper, TiN and AuAl₂, and in an earlier test by 38 in VN."}, "notes": ["The spectrum is that of independent particles, without local fields or spin–orbit coupling. The free electrons' damping isn't calculated, but taken as 0.1 eV. The transitions between bands are smeared by 0.1 eV, and their lifetimes, which would smooth peaks and dips, are left out.", "A reflectance is a flat surface's at normal incidence, and the colour is that of its mirror reflection in daylight. They and ε are means over polarisations. The film is free-standing and has that mean ε, and the sunlight is AM1.5G. The sphere is far smaller than the wavelength, and a value for a range is a mean over photon energy. The dip is the lowest clear local minimum from 390 to 750 nm, and its place is only rough.", "These are the figures of the magnetic order that is given, and can change much with that order. The plasma energy and colour can be far off if the moments are false.", "The lowest plasmon is taken as the first energy at which ε₁ rises through zero with an ε₂ under 2, or under 5 if that zero is sharp. The strongest peak of energy loss can lie far higher. Over 8 eV ε₁ often grazes zero, so the plasmon can be many eV wide, and another zero could have counted. Its energy hasn't been tested against measurement."], "caution": "The crystal's structure or ground state is in some doubt; see the notes after the results.", "structure": {"cell": {"a": 3.176, "c": 5.119}, "sites": [["Hf", "1a", 0, 0, 0], ["Ta", "1b", "1/3", "2/3", 0.4996], ["C", "1c", "2/3", "1/3", 0.2633]], "relaxed_in": "r²SCAN", "starting_structure": "a calculated one from the Alexandria database"}, "values": {"unscreened_plasma_energy_of_free_electrons_eV": 4.31, "polarisation_of_plasmon_and_onset": "none, as they are those of the mean ε", "lowest_plasmon_eV": 20.97, "interband_onset_eV": null, "reflectance_percent": {"450 nm": 40, "550 nm": 46, "633 nm": 45, "650 nm": 45}, "permittivity_at_633_nm": {"ε1": 7.8, "ε2": 16}, "dip_in_reflectance": {"wavelength_nm": 440, "reflectance_percent": 40}, "interband_ε2": {"0.5 eV": 8.2, "0.75 eV": 16, "1 eV": 18, "1.25 eV": 19, "1.5 eV": 15, "2 eV": 16, "3 eV": 13, "5 eV": 9.4}, "colour_CIELAB": {"L*": 73, "a*": -3, "b*": 5, "C*": 6}, "sunlight_absorbed_by_an_opaque_piece_percent": 52, "daylight_through_a_10_nm_film_percent": 27, "width_of_hyperbolic_range_eV": 0.0, "absorption_of_a_small_sphere_in_water_um2_per_um3": {"400 to 700 nm": 12, "700 to 1350 nm": 6.2}, "mean_interband_ε2_from_800_to_2500_nm": 16}, "ground_state": {"method": "r²SCAN", "program": "dft", "energy_above_hull_meV_per_atom": 78, "magnetic_order": "ferromagnetic", "kind_of_order_is_decided_in_this_method": false}, "notes_on_the_results": {"notes": ["The mean ε₁ first rises through zero at 0.85 eV, but with an ε₂ of 19 that is too damped to count as a plasmon. The lowest zero that is sharp, or has little loss, is the plasmon at 20.97 eV.", "Up to 8 eV, the mean ε₂ of the transitions between bands has local peaks of 20 at 1.2 eV and 16 at 3.3 eV. It is already over 1 at 0.3 eV, the lowest energy that is looked at, so no onset is given. A clear window, in which it stays under 1 just above the plasmon, is looked for only where the plasmon lies under 5 eV.", "At 633 nm, depending on the polarisation, it reflects 46% across c and 43% along c, a contrast of 3 points.", "The absorption of a small sphere of it in water has no strong, clear peak between 0.5 and 5 eV, but rises to 45 μm² per μm³ by 5 eV. The sphere's plasmon needs ε₁ near −3.5 and a small ε₂.", "From 4.83 eV to 5.70 eV, ε₁ is negative for one polarisation and positive for another, and that is the widest of several such stretches. But to count as hyperbolic it has to be larger in size than ε₂ in both, and no such range is 0.05 eV wide. Within that stretch it comes nearest at 5.48 eV, where ε is −0.89 + 8.7i across c and 2.8 + 9.0i along c.", "The remaining notes are on the crystal's structure and ground state.", "The magnetic order is undecided, since the lowest states are too close to rank with confidence. DFT often gives a metal weak moments that the real one lacks, so this one's may not be real."]}, "run_times": {"this_property": ["r²SCAN single point with independent-particle optics (3 atoms, 5,616 k-points, 47 bands, k·p interpolation between the k-points, spin-polarised): 3.4 min on 4 vCPUs (AMD EPYC)."]}}